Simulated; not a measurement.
{"formula": "BaYAgTe3", "space_group": "Cmcm", "property": "electric field gradients and quadrupole couplings", "method": {"name": "r²SCAN+rVV10", "program": "dft", "known_error": "In our tests on 74 crystals, 83 quadrupole couplings of various elements lay typically 10% from the measured ones, and within 25% four times in five, though small ones can be far off."}, "notes": ["The gradients are for atoms at rest. Vzz is the tensor's principal value of largest size. A coupling is the size of eQVzz/h, for the isotope's tabulated quadrupole moment Q (Stone, IAEA, INDC(NDS)-0833, 2021). A site's number counts its element's sites in the structure's order.", "Spin–orbit coupling is left out, which can move the gradients at and beside Te. In our tests it moved some heavy elements' by next to nothing, and Bi's in Bi₂Se₃ by over half.", "The remaining notes are on the crystal's structure and ground state.", "r²SCAN+rVV10 puts Cu's and Ag's filled d levels too high, so such a compound's gap is typically 0.6 to 1.1 eV too narrow, and can close.", "With spin–orbit coupling a gap in r²SCAN+rVV10 is usually too narrow, so it needn't be nearer the real one than the gap without."], "values": {"sites": {"Ag": {"Vzz_1e21_V_per_m2": 1.46, "asymmetry": 0.78}, "Ba": {"Vzz_1e21_V_per_m2": -2.23, "asymmetry": 0.02, "Vzz_axis": "along a", "isotope": "137Ba", "quadrupole_coupling_size_MHz": 12.7, "highest_NQR_line_MHz": 6.35}, "Y": {"Vzz_1e21_V_per_m2": 1.75, "asymmetry": 0.71}, "Te1": {"Vzz_1e21_V_per_m2": -10.1, "asymmetry": 0.29}, "Te2": {"Vzz_1e21_V_per_m2": 13.1, "asymmetry": 0.3}}}, "structure": {"cell": {"a": 4.505, "b": 14.956, "c": 11.418}, "sites": [["Ag", "4c", 0, 0.4683, 0.25], ["Ba", "4c", 0, 0.7552, 0.25], ["Y", "4a", 0, 0, 0], ["Te", "4c", 0, 0.0797, 0.25], ["Te", "8f", 0, 0.3608, 0.0509]], "relaxed_in": "r²SCAN+rVV10", "starting_structure": "a measured one from the Crystallography Open Database"}, "ground_state": {"method": "r²SCAN+rVV10", "program": "dft", "energy_above_hull_meV_per_atom": 0, "magnetic_order": "none"}, "run_times": {"this_property": ["r²SCAN+rVV10 single point with electric field gradients (12 atoms, 120 k-points): 23 s on 4 vCPUs (AMD EPYC)."]}}